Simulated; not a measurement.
{"formula": "Cu2MgSiSe4", "space_group": "Pmn2_1", "property": "relaxed structure and formation energy", "method": {"name": "r²SCAN", "program": "dft", "known_error": "On compounds other than oxides and halides in our tests, it missed measured formation enthalpies by 0.06 eV per atom and volumes by 1.6% on average. Its competing phases and elements may have used one too. Put on one zero, their energies agreed within 0.13 meV per atom in nine of ten, but about one magnetic run in fifty ended in another state."}, "notes": ["A learned potential took the relaxation's first steps, and DFT finished it. No distortion of lower symmetry was looked for, except any that an order of spins or orbitals brings, so the crystal may be unstable against one.", "The hull is built from a list of measured and predicted phases of these elements, in the same method. Most of those were relaxed by a learned potential and then loosely by DFT, which in a few left the potential's cell as it was.", "In our tests the cohesive energies of 22 transition metals missed by 0.4 eV per atom on average, and a compound carries its elements' errors in proportion.", "A label such as Se1 counts that element's sites, in the structure's order.", "The formation energy is relative to fcc Cu, hcp Mg, diamond Si and trigonal Se.", "Our list of phases has no other structure of this formula, so none was compared.", "r²SCAN puts Cu's and Ag's filled d levels too high, so such a compound's gap is typically 0.6 to 1.1 eV too narrow, and can close."], "values": {"formation_energy_eV_per_atom": -0.641, "energy_above_hull_meV_per_atom": 14, "cohesive_energy_eV_per_atom": 3.68, "band_gap_eV": 1.34, "gap_is_direct": true, "least_direct_gap_eV": 1.34, "density_g_per_cm3": 4.68, "volume_Å3_per_atom": 21.97, "magnetic_order": "none", "dimensions_of_bonding": 3, "is_polar": true, "nearest_neighbours_Å": {"Si–Se": 2.29, "Cu–Se": 2.4, "Mg–Se": 2.56}, "neighbours": {"Cu": "4 Se at 2.40 to 2.44 Å [CuSe₄ tetrahedron, angles 103 to 113°]", "Mg": "4 Se (1 at 2.56, 1 at 2.59 and 2 at 2.61 Å) [MgSe₄ tetrahedron]", "Si": "4 Se (1 at 2.29 and 3 at 2.30 Å) [SiSe₄ tetrahedron]", "Se1": "1 Si at 2.29 Å, 2 Cu at 2.42 Å and 1 Mg at 2.59 Å", "Se2": "1 Si at 2.30 Å, 2 Cu at 2.41 Å and 1 Mg at 2.56 Å", "Se3": "1 Si at 2.30 Å, 2 Cu at 2.40 and 2.44 Å and 1 Mg at 2.61 Å"}, "shortest_distances_of_other_pairs_Å": {"Cu–Mg": 3.81, "Cu–Si": 3.91, "Cu–Cu": 3.94, "Mg–Si": 3.94}, "lowest_mixture_of_other_formulas": [{"formula": "Cu3SiSe4", "space_group": "I-42m", "share_of_atoms": 0.5, "formation_energy_eV_per_atom": -0.36, "structure_is_from": "OQMD"}, {"formula": "Mg2SiSe4", "space_group": "Pnma", "share_of_atoms": 0.438, "formation_energy_eV_per_atom": -1.085, "structure_is_from": "the Materials Project"}, {"formula": "Cu", "share_of_atoms": 0.062}], "energy_above_that_mixture_meV_per_atom": 14}, "measured": ["Measured at an unlisted temperature: a = 7.953 Å, b = 6.797 Å and c = 6.507 Å (Liu et al., Journal of Solid State Chemistry, 2013; COD 1562595). The relaxed volume is 0.1% smaller. In the measured cell, the relaxed fractional coordinates put every atom within 0.04 Å of its measured place.", "Measured: density 4.676 g/cm³ (orthorhombic, single crystal, calculated from X-ray cell).", "Measured: volume 21.98 Å³/atom (293 K, diffraction)."], "structure": {"cell": {"a": 7.955, "b": 6.782, "c": 6.514}, "sites": [["Cu", "4b", 0.2474, 0.177, 0], ["Mg", "2a", 0, 0.3461, 0.4889], ["Si", "2a", 0, 0.6764, 0.9913], ["Se", "2a", 0, 0.3533, 0.8868], ["Se", "2a", 0, 0.6967, 0.344], ["Se", "4b", 0.2315, 0.8409, 0.8678]], "relaxed_in": "r²SCAN", "before_relaxation": {"source": "a measured one from the Crystallography Open Database", "space_group": "Pmn2_1", "cell": {"a": 7.953, "b": 6.797, "c": 6.507}, "sites": [["Cu", "4b", 0.2467, 0.1787, 0], ["Mg", "2a", 0, 0.3462, 0.4883], ["Si", "2a", 0, 0.6767, 0.9915], ["Se", "2a", 0, 0.3577, 0.8841], ["Se", "2a", 0, 0.6939, 0.3419], ["Se", "4b", 0.231, 0.8393, 0.8702]]}}, "notes_on_the_results": {"notes": ["Through its 4 Se, Cu shares corners with 4 Cu (Cu–Se–Cu 109 to 113°), 4 Mg and 4 Si. Through its 4 Se, Mg shares corners with 8 Cu and 4 Si. Through its 4 Se, Si shares corners with 8 Cu and 4 Mg.", "The relaxed crystal is itself among the listed phases, one from the Materials Project, and the Materials Project or the COD lists a sample in its space group.", "No moments survive from a start with parallel spins.", "The band gap is direct, at Γ."]}, "run_times": {"relaxation_and_ground_state": ["r²SCAN single point, 2 runs (16 atoms): 31 s (120 k-points) and 72 s (36 k-points, spin-polarised) on 4 vCPUs.", "r²SCAN relaxation (16 atoms, 36 k-points, 5 steps): 42 s on 4 vCPUs (Intel Xeon 6975P-C).", "r²SCAN single point with band energies (16 atoms, 36 k-points, bands at 66 k-points): 22 s on 16 vCPUs (AMD EPYC).", "r²SCAN single point with band energies (16 atoms, 36 k-points, bands at 4 k-points): 26 s on 4 vCPUs (Intel Xeon 6975P-C).", "Together these used 17 vCPU-minutes."]}}